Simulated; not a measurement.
{"formula": "MgHgSn2As4", "space_group": "I-4", "property": "electric field gradients and quadrupole couplings", "method": {"name": "r²SCAN+rVV10", "program": "dft", "known_error": "These runs use's own PAW data, which differ from the ground state's."}, "notes": ["The gradients are for atoms at rest. Vzz is the tensor's principal value of largest size. A coupling is the size of eQVzz/h, for the isotope's tabulated quadrupole moment Q (Stone, IAEA, INDC(NDS)-0833, 2021). A site's number counts its element's sites in the structure's order.", "Spin–orbit coupling is left out, which can move the gradients at and beside Hg and Sn. In our tests it moved some heavy elements' by next to nothing, and Bi's in Bi₂Se₃ by over half.", "We haven't compared a gradient at Hg with measurement, so the known error doesn't cover it.", "The remaining notes are on the crystal's structure and ground state.", "The ground state's two gaps alone don't show whether spin–orbit coupling has inverted the bands."], "caution": "The crystal's structure or ground state is in some doubt; see the notes after the results.", "values": {"sites": {"Mg": {"Vzz_1e21_V_per_m2": 0.4, "asymmetry": 0.0, "isotope": "25Mg", "quadrupole_coupling_size_MHz": 1.9, "highest_NQR_line_MHz": 0.571}, "Hg": {"Vzz_1e21_V_per_m2": 2.95, "asymmetry": 0.0, "Vzz_axis": "along c", "isotope": "201Hg", "quadrupole_coupling_size_MHz": 27.6, "highest_NQR_line_MHz": 13.8}, "Sn1": {"Vzz_1e21_V_per_m2": 0.85, "asymmetry": 0.0}, "Sn2": {"Vzz_1e21_V_per_m2": -0.56, "asymmetry": 0.0}, "As": {"Vzz_1e21_V_per_m2": -17.4, "asymmetry": 0.54, "isotope": "75As", "quadrupole_coupling_size_MHz": 130, "highest_NQR_line_MHz": 68.3}}}, "structure": {"cell": {"a": 6.097, "c": 11.915}, "sites": [["Mg", "2a", 0, 0, 0], ["Hg", "2c", 0, 0.5, 0.25], ["Sn", "2b", 0, 0, 0.5], ["Sn", "2d", 0, 0.5, 0.75], ["As", "8g", 0.2466, 0.2517, 0.8766]], "relaxed_in": "r²SCAN+rVV10", "starting_structure": "a calculated one from the Open Quantum Materials Database"}, "ground_state": {"method": "r²SCAN+rVV10", "program": "dft", "energy_above_hull_meV_per_atom": 13, "magnetic_order": "none"}, "notes_on_the_results": {"notes": ["The remaining notes are on the crystal's structure and ground state.", "In r²SCAN+rVV10, a gap as narrow as this crystal's is often half the real one, or less."]}, "run_times": {"this_property": ["r²SCAN+rVV10 single point with electric field gradients (8 atoms, 200 k-points): 30 s on 4 vCPUs (Intel Xeon)."]}}